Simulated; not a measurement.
{"formula": "Cs3In2I5Br2", "space_group": "I4/mmm", "property": "plasma frequency and Fermi velocity", "method": {"name": "r²SCAN+rVV10", "program": "The DFT code and BoltzTraP2 26.3.1", "known_error": "In our tests on 28 metals, its plasma frequencies missed the measured ones by 13% in the median and were mostly too high, most of all in the magnets Fe and FeSn, at 1.7 and 2.6 times the measured."}, "notes": ["BoltzTraP2 interpolated the bands from 106 irreducible k-points. The sums over the Fermi surface are at 300 K, without spin–orbit coupling. The plasma frequency is Drude's, unscreened. All electrons are taken to have one mean free path λ, which isn't calculated. Correlations that make electrons heavier are left out."], "caution": "Some of these results are doubtful; see the notes after them.", "structure": {"cell": {"a": 5.972, "c": 30.252}, "sites": [["Cs", "2a", 0, 0, 0], ["Cs", "4e", 0, 0, 0.1852], ["In", "4e", 0, 0, 0.3951], ["I", "2b", 0, 0, 0.5], ["I", "8g", 0, 0.5, 0.1], ["Br", "4e", 0, 0, 0.3016]], "relaxed_in": "r²SCAN+rVV10", "starting_structure": "a calculated one from the Alexandria database"}, "values": {"plasma_frequency_eV": 2.4, "rms_fermi_velocity_1e5_m_per_s": 8.07, "resistivity_times_mean_free_path_1e-16_ohm_m2": 69.7, "lowest_plasma_frequency_eV": 0.18, "highest_plasma_frequency_eV": 2.93, "resistivity_times_mean_free_path_along_best_axis_1e-16_ohm_m2": 46.6, "resistivity_times_mean_free_path_along_worst_axis_1e-16_ohm_m2": null}, "ground_state": {"method": "r²SCAN+rVV10", "program": "dft", "energy_above_hull_meV_per_atom": 53, "magnetic_order": "none"}, "notes_on_the_results": {"notes": ["The plasma frequency is 2.93 eV in the ab plane and 0.18 along c, with a root mean square of 2.40. On their own k-mesh, these sums have 0.15 states per eV and atom at the Fermi level.", "The resistivity times λ is 46.6 × 10⁻¹⁶ Ω m² in the ab plane and 11000 along c, with a harmonic mean of 69.7. A product of over 999 isn't given as a value, since it is only rough, and the k-mesh's noise can make it far too low.", "A plasma frequency under 0.2 eV may be mostly the k-mesh's noise.", "The remaining notes are on the crystal's structure and ground state.", "In our runs, under 1% of the halogen-rich crystals that began from a measured structure were metals without moments. So the real crystal may distort, split its valences or take moments, and have a gap, though HSE06 seldom opened one in such a metal's own structure."]}, "run_times": {"this_property": ["r²SCAN+rVV10 single point with band energies, 5 runs (12 atoms, 100 k-points): from 14 s (bands at 21 k-points) to 74 s (bands at 320 k-points) on 16 vCPUs (Intel Xeon), summing to 3.1 min.", "BoltzTraP2, band interpolation and Boltzmann transport, 3 runs (12 atoms, 2 bands): from 2 s (60 irreducible k-points) to 3 s (106 irreducible k-points) on 4 vCPUs (AMD EPYC), summing to 8 s.", "Together these used 50 vCPU-minutes."]}}